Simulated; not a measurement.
{"formula": "RhTe5", "space_group": "Cmmm", "property": "Bader charges", "method": {"name": "r²SCAN+rVV10, with Bader's analysis of the density", "program": "our DFT code", "known_error": "In our tests on over 100 crystals, our DFT code's and VASP's mean charges of an element differed by 0.01 e in the median, and by about 0.3 e at most, in perchlorates, where our DFT code's match a calculation with all the electrons."}, "notes": ["Sites are numbered by element in the order of the structure's list, and are given only where an element's atoms differ by 0.05 e or more.", "A Bader charge is not an oxidation state: in a salt it's usually smaller, and in an alloy it also counts how the atoms share the space.", "Our own script averages the atoms' charges, and gives any maximum of the density on a bond between two like atoms of a non-metal or metalloid to those atoms.", "Electrons between the atoms, as in an electride, count as an atom's unless the density has a maximum there.", "The values leave out spin–orbit coupling."], "values": {"mean_charges_e": {"Rh": -0.13, "Te": 0.03}, "charges_of_unlike_sites_e": {"Te1": 0.24, "Te2": 0.0, "Te3": -0.06}, "mean_basin_volumes_Å3": {"Rh": 19.1, "Te": 31.0}}, "structure": {"cell": {"a": 4.037, "b": 14.659, "c": 5.876}, "sites": [["Rh", "2a", 0, 0, 0], ["Te", "2d", 0, 0, 0.5], ["Te", "4i", 0, 0.3813, 0], ["Te", "4j", 0, 0.3462, 0.5]], "relaxed_in": "r²SCAN+rVV10", "starting_structure": "a calculated one from the Alexandria database"}, "ground_state": {"method": "r²SCAN+rVV10", "program": "our DFT code", "energy_above_hull_meV_per_atom": 135, "magnetic_order": "none"}, "run_times": {"this_property": ["Our DFT code, r²SCAN+rVV10 single point with Bader charges (6 atoms, 560 k-points): 46 s on 4 vCPUs (Intel Xeon)."]}}